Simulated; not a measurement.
{"formula": "ZrRuGa", "space_group": "P-62m", "property": "orbital make-up of the electronic states", "method": {"name": "r²SCAN, with Löwdin's projections of the states", "program": "our DFT code", "known_error": "In our tests on 61 crystals, our DFT code and VASP agreed within 0.05 eV on a centre and 1 point on a share nine times in ten, but another choice of orbitals often changes a share by 10 to 60% of itself, and typically moves a centre by 0.1 eV, or by 0.3 for an early metal's d and 0.7 for a metal's p."}, "notes": ["Our DFT code projects the states on free atoms' orbitals, made orthogonal by Löwdin's method, and our own script averages over energy, so counts and shares are approximate.", "A shell's centre is the mean energy of the middle 80% of its filled states, over all its element's atoms, and its marks are the means around their 10% and 90% points. Its count includes its share of the bonds, so a formally empty shell has one too.", "Energies are from the Fermi level, and states are counted down to −12 eV, or −17 for Zr 4d, Ga 4s and Ga 4p. A shell may have gaps between its marks, so its centre is a mean and needn't be a level. Weight in a distant band can pull a mark far out, and the centre too.", "Densities of states are of both spins, and are converged to about 5%, except beside narrow peaks and in dips. Those at the Fermi level are averaged over about 0.1 eV, so beside a steep edge they take in its tail.", "The rest of the states lies in shells that aren't named, such as most elements' outer s, or in no orbital, as between the atoms. Most metals' empty p shells aren't projected on, so their neighbours' counts and shares take in part of that weight."], "structure": {"cell": {"a": 7.281, "c": 3.291}, "sites": [["Zr", "3f", 0.3936, 0, 0], ["Ru", "1a", 0, 0, 0], ["Ru", "2d", "1/3", "2/3", 0.5], ["Ga", "3g", 0.7267, 0, 0.5]], "relaxed_in": "r²SCAN", "starting_structure": "a calculated one from the Open Quantum Materials Database"}, "values": {"filled_shells": {"Zr 4d": {"electrons_per_atom": 2.9, "centre_eV": -2.29, "lower_mark_eV": -5.2, "upper_mark_eV": -0.3}, "Ru 4d": {"electrons_per_atom": 7.4, "centre_eV": -2.24, "lower_mark_eV": -4.0, "upper_mark_eV": -1.0}, "Ga 4s": {"electrons_per_atom": 1.1, "centre_eV": -6.84, "lower_mark_eV": -8.3, "upper_mark_eV": -2.9}, "Ga 4p": {"electrons_per_atom": 2.2, "centre_eV": -2.84, "lower_mark_eV": -5.5, "upper_mark_eV": -0.4}}, "states_at_the_fermi_level_per_eV_per_atom": 0.72, "mean_states_per_eV_per_atom_in_ranges_from_the_fermi_level": {"−1.5 to 0 eV": 0.79, "−0.3 to 0 eV": 0.85, "0 to 0.3 eV": 0.56, "0 to 1.5 eV": 0.43}, "shares_at_the_fermi_level_percent": {"Zr 4d": 39, "Ru 4d": 27, "Ga 4p": 25, "Ga 4s": 2, "the rest": 8}, "states_at_the_fermi_level_per_eV_per_atom_of_its_element": {"Zr 4d": 0.84, "Ru 4d": 0.58, "Ga 4s": 0.035, "Ga 4p": 0.55}}, "ground_state": {"method": "r²SCAN", "program": "our DFT code", "energy_above_hull_meV_per_atom": 64, "magnetic_order": "none"}, "notes_on_the_results": {"notes": ["Within 1.5 eV of the Fermi level the density of states, per eV and atom and averaged over about 0.1 eV, is highest (1.40) at −1.25 eV. It stays above half of that from −2.63 to −1.07 eV, which reaches beyond those 1.5 eV. Within 1.5 eV of the Fermi level it is lowest (0.25) at +1.40 eV.", "The remaining notes are on the crystal's structure and ground state.", "The crystal lies 64 meV per atom above another structure of this formula, one built by analogy with a form of HfRuSi, in space group P-62m too but with its atoms arranged differently."]}, "run_times": {"this_property": ["Our DFT code, r²SCAN single point with density of states (9 atoms, 396 k-points, 2,420-point k-mesh for the density of states): 24 s on 16 vCPUs (AMD EPYC)."]}}